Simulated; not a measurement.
{"formula": "Y2Pd3Au3", "space_group": "R32", "property": "orbital make-up of the electronic states", "method": {"name": "r²SCAN, with Löwdin's projections of the states", "program": "our DFT code", "known_error": "In our tests on 61 crystals, our DFT code and VASP agreed within 0.05 eV on a centre and 1 point on a share nine times in ten, but another choice of orbitals often changes a share by 10 to 60% of itself, and typically moves a centre by 0.1 eV, or by 0.3 for an early metal's d and 0.7 for a metal's p."}, "notes": ["Our DFT code projects the states on free atoms' orbitals, made orthogonal by Löwdin's method, and our own script averages over energy, so counts and shares are approximate.", "A shell's centre is the mean energy of the middle 80% of its filled states, over all its element's atoms, and its marks are the means around their 10% and 90% points. Its count includes its share of the bonds, so a formally empty shell has one too.", "Energies are from the Fermi level, and states are counted down to −12 eV, or −17 for Y 4d. A shell may have gaps between its marks, so its centre is a mean and needn't be a level. Weight in a distant band can pull a mark far out, and the centre too.", "Densities of states are of both spins, and are converged to about 5%, except beside narrow peaks and in dips. Those at the Fermi level are averaged over about 0.1 eV, so beside a steep edge they take in its tail.", "The rest of the states lies in shells that aren't named, such as most elements' outer s, or in no orbital, as between the atoms. Most metals' empty p shells aren't projected on, so their neighbours' counts and shares take in part of that weight.", "The d shell of Y is wide enough to take in part of the neighbours' states, so its weight in the filled states and at the Fermi level can be too high.", "These states are calculated without spin–orbit coupling, which would split Au 5d."], "structure": {"cell": {"a": 7.368, "c": 9.726}, "sites": [["Y", "6c", 0, 0, 0.246], ["Pd", "9d", 0.2369, 0, 0], ["Au", "9e", 0.7599, 0, 0.5]], "relaxed_in": "r²SCAN", "starting_structure": "a calculated one from the Alexandria database"}, "values": {"filled_shells": {"Y 4d": {"electrons_per_atom": 2.1, "centre_eV": -2.96, "lower_mark_eV": -5.7, "upper_mark_eV": -0.4}, "Pd 4d": {"electrons_per_atom": 9.4, "centre_eV": -2.57, "lower_mark_eV": -4.6, "upper_mark_eV": -1.6}, "Au 5d": {"electrons_per_atom": 9.6, "centre_eV": -4.71, "lower_mark_eV": -5.7, "upper_mark_eV": -2.8}}, "states_at_the_fermi_level_per_eV_per_atom": 0.5, "mean_states_per_eV_per_atom_in_ranges_from_the_fermi_level": {"−1.5 to 0 eV": 0.41, "−0.3 to 0 eV": 0.38, "0 to 0.3 eV": 0.57, "0 to 1.5 eV": 0.27}, "shares_at_the_fermi_level_percent": {"Y 4d": 44, "Pd 4d": 14, "Au 5d": 5, "the rest": 37}, "states_at_the_fermi_level_per_eV_per_atom_of_its_element": {"Y 4d": 0.88, "Pd 4d": 0.19, "Au 5d": 0.065}}, "ground_state": {"method": "r²SCAN", "program": "our DFT code", "energy_above_hull_meV_per_atom": 89, "magnetic_order": "none"}, "notes_on_the_results": {"notes": ["Within 1.5 eV of the Fermi level the density of states, per eV and atom and averaged over about 0.1 eV, is highest (0.94) at the lower end of that range. Within 1.5 eV of the Fermi level it is lowest (0.059) at +1.20 eV."]}, "run_times": {"this_property": ["Our DFT code, r²SCAN single point with density of states (8 atoms, 7×7×7 k-mesh, 12×12×12 k-mesh for the density of states): 20 s on 16 vCPUs (AMD EPYC)."]}}